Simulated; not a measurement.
{"material": "amorphous SiO₂/largely crystalline HfO₂ with an oxide layer of 75% Mo and 25% Ge", "family": "dipole layers between amorphous silica and largely crystalline hafnia", "design": {"dopant": "Ge", "codopant": "Mo", "share": 75}, "added_cations_1e14_per_cm2": {"Ge": 1.81, "Mo": 5.44}, "method": "Learned potentials made this structure. NEP89 quenched the two films, and PET-MAD relaxed them, and then, with every mass set to 25 u, melted the middle of the stack at 5000 K, held it at 3200 K for 4.5 ps, cooled it to 1400 K in 9 ps and then to 100 K, and relaxed it. r²SCAN at 500 eV (PAW, Γ point, dipole correction) then relaxed it for up to 12 steps, towards 0.12 eV/Å. Atoms tagged 0 stayed where the potentials put them, and those tagged 2 moved as one body. The undoped stacks' and crystalline oxides' values were calculated beforehand in the DFT code, with the same PAW files. A threshold shift is the vacuum step of a blank, which is the same stack with a layer of HfO₂, less this stack's.", "check_against_measurements": "This method missed its check: for six elements, differences between mean shifts were 0.32 V off, where 0.25 was allowed and predicting no change gives 0.44. That supports a large change's direction, and not its size. The other quantities are unchecked. No measured shift was compared for Ge. No measured shift was compared for Mo.", "limits": "There is no silicon channel, gate metal or fixed charge, and the layer was put at the interface by hand. The potentials have no explicit long-range electrostatics. PET-MAD's energies favour large dipoles more than r²SCAN's do, so it probably exaggerates differences between layers. The slab's free faces can set its gap. The melt's height is fixed by an assumed volume for each oxide, which the added thickness mostly repeats.", "note": "This is one small glass. Its step scatters from glass to glass by 0.6 to 1.2 V, depending on the layer, so only the mean of many is a prediction. A state's shares are as the DFT code divides it among the atoms, and another division would give other shares.", "zero_of_the_shifts": "The blank only adds HfO₂ to HfO₂, which should shift nothing, yet its vacuum step lies 0.26 ± 0.05 V from that of the stack with no layer, for an unknown cause. So the zero of these shifts is unsure by about that much, and those from the blank were mostly more negative than the measured ones. This layer's mean shift is negative from the blank and positive from the stack with no layer, so the calculation doesn't show which way it moves a threshold.", "threshold_shift_of_all_cells_V": {"mean": -0.179, "standard_error": 0.084, "cells": 123, "mean_from_the_stack_with_no_layer": 0.086}, "r2SCAN": {"vacuum_step_hafnia_less_silica_eV": -0.746, "slab_gap_eV": 2.411, "highest_filled_state_shares": {"Si": 0.0, "O": 0.95, "Hf": 0.05, "Mo": 0.0, "Ge": 0.0}, "lowest_empty_state_shares": {"Si": 0.0, "O": 0.41, "Hf": 0.02, "Mo": 0.57, "Ge": 0.0}, "threshold_shift_V": -0.495, "largest_force_left_eV_per_angstrom": 0.108, "dopants": {"Ge": {"effective_coordination_number": 4.43, "oxygen_bond_angstrom": 1.786, "share_of_its_oxygens_on_Si": 0.78, "share_of_its_oxygens_on_Hf": 0.0}, "Mo": {"effective_coordination_number": 3.76, "oxygen_bond_angstrom": 1.766, "share_of_its_oxygens_on_Si": 0.13, "share_of_its_oxygens_on_Hf": 0.39}}, "Si_O_Si_bridges": 43, "oxygens_on_one_Si": 10, "O_O_bonds": 0}, "structure_from_the_learned_potentials": {"cell_angstrom": [10.5, 10.5, 30.0], "elements": "Si Si O O O O Si Si O Si Si Si O O Si O O O O O Si Si Si O Si Si O O Si Si O Si O O O O O Si Si O O O O O O O O O O O Si O Si O O O Si O O O Si O O O O O O O O Si Si O O O O O Hf Hf Hf O O O Hf O O O O O Hf O Hf O Hf O O O O Hf O O Hf O Hf Hf Hf O O Hf Hf O Hf O O O O O Hf O O O O O Hf Hf Hf O Hf O Hf O O O O O O Hf O O O O O Hf O Hf O O O O O Mo Mo O O O O O Ge Mo O Mo O O O O O Ge O O Mo O O O Mo O", "tags": "111011101000100000101010100111110001000011100110010010100101111001100101112111111212122221212121122212221112112222121112212121122211112222221121111111111111111111111111111111", "positions_angstrom": [[1.226, 0.743, 11.69], [8.185, 0.977, 8.996], [2.067, 5.832, 9.405], [2.651, 1.291, 6.999], [2.437, 1.181, 12.679], [8.194, 9.187, 12.107], [2.994, 2.257, 13.775], [8.625, 1.405, 5.89], [7.866, 6.543, 12.204], [2.862, 2.906, 6.93], [1.826, 6.92, 8.282], [10.411, 3.842, 5.84], [4.189, 1.528, 14.632], [6.499, 3.457, 7.163], [7.624, 4.631, 7.207], [4.256, 3.054, 6.008], [7.015, 5.874, 6.383], [8.949, 10.359, 5.467], [5.79, 8.075, 11.987], [7.37, 8.236, 5.341], [9.042, 0.022, 11.754], [3.783, 0.12, 7.037], [2.835, 4.45, 9.709], [3.461, 9.398, 6.006], [7.346, 7.942, 11.551], [7.291, 8.768, 8.548], [8.755, 1.414, 7.533], [8.278, 4.016, 13.052], [8.384, 2.47, 13.551], [8.05, 3.902, 9.966], [8.226, 1.253, 12.484], [4.195, 8.034, 12.082], [2.096, 7.242, 5.136], [6.136, 8.044, 7.658], [7.091, 1.838, 5.404], [2.33, 7.598, 15.182], [9.135, 4.276, 6.753], [0.604, 6.722, 5.624], [6.324, 7.329, 6.194], [3.176, 3.6, 8.388], [0.235, 1.997, 11.448], [0.079, 10.215, 12.256], [7.688, 2.367, 9.636], [7.843, 4.937, 8.771], [9.776, 2.42, 5.258], [7.46, 7.957, 9.933], [1.611, 8.386, 8.986], [1.421, 3.504, 6.423], [3.222, 7.095, 7.459], [9.572, 4.1, 10.509], [3.409, 7.758, 5.981], [8.639, 8.682, 7.588], [7.232, 5.06, 12.402], [4.869, 7.239, 5.472], [3.561, 8.617, 10.737], [10.0, 7.893, 5.359], [8.78, 8.806, 5.94], [1.915, 0.136, 10.353], [7.026, 10.352, 8.796], [6.911, 4.381, 10.988], [0.354, 3.6, 11.356], [3.58, 6.589, 12.496], [1.758, 3.682, 10.589], [5.224, 0.85, 6.812], [3.758, 9.966, 8.498], [9.833, 2.279, 14.2], [4.177, 4.696, 10.586], [0.204, 5.249, 5.003], [0.657, 6.54, 7.241], [2.702, 9.421, 9.621], [5.748, 2.313, 6.291], [9.123, 0.272, 10.134], [3.43, 4.145, 19.402], [6.114, 2.474, 21.254], [7.845, 2.478, 24.992], [0.882, 4.169, 19.482], [7.262, 6.109, 19.581], [4.808, 4.207, 20.84], [4.637, 7.821, 20.925], [10.406, 5.807, 17.778], [8.523, 7.806, 19.373], [2.595, 5.982, 24.985], [10.028, 7.733, 20.824], [10.286, 2.481, 24.934], [1.22, 9.479, 17.568], [7.847, 5.976, 24.986], [2.588, 9.482, 24.989], [10.24, 7.733, 22.978], [8.991, 7.73, 24.564], [1.09, 7.689, 19.525], [6.404, 9.478, 23.464], [3.59, 2.464, 21.18], [8.992, 0.727, 24.566], [0.818, 5.946, 21.352], [7.517, 4.224, 23.175], [3.486, 3.607, 13.037], [8.861, 9.501, 21.148], [3.738, 0.729, 24.564], [4.99, 0.728, 22.98], [7.52, 0.725, 23.178], [2.181, 2.468, 19.647], [4.991, 7.727, 22.977], [3.738, 7.73, 24.561], [3.741, 4.23, 24.566], [9.924, 0.766, 20.842], [6.122, 9.413, 21.308], [7.08, 2.511, 14.559], [1.155, 5.982, 23.458], [7.413, 9.529, 19.674], [3.999, 9.519, 16.33], [6.405, 5.976, 23.463], [7.518, 7.729, 23.176], [4.99, 4.228, 22.981], [10.242, 0.729, 22.978], [0.833, 9.521, 21.266], [10.287, 5.982, 24.931], [2.042, 5.842, 19.528], [6.367, 0.102, 15.466], [6.036, 0.681, 19.449], [2.268, 7.733, 23.17], [2.27, 0.732, 23.173], [3.505, 9.474, 21.105], [6.404, 2.475, 23.464], [7.256, 2.33, 19.44], [1.152, 9.482, 23.459], [0.859, 2.457, 21.364], [4.646, 0.735, 20.879], [10.282, 9.482, 24.934], [1.155, 2.481, 23.461], [2.593, 2.482, 24.99], [1.415, 4.965, 15.292], [9.51, 0.625, 16.562], [8.773, 2.584, 20.868], [6.343, 4.25, 19.43], [5.029, 9.478, 24.932], [8.992, 4.226, 24.562], [5.035, 2.478, 24.938], [5.037, 5.982, 24.937], [7.84, 9.478, 24.997], [2.269, 4.231, 23.175], [6.087, 6.037, 21.32], [10.052, 4.162, 20.945], [10.241, 4.227, 22.976], [2.009, 9.634, 19.53], [2.091, 2.929, 17.494], [6.575, 9.265, 17.628], [0.8, 0.838, 19.409], [7.642, 5.865, 17.49], [8.526, 0.666, 19.269], [5.046, 8.398, 17.577], [2.912, 9.133, 14.93], [5.92, 7.646, 19.323], [8.842, 5.772, 20.76], [3.634, 8.312, 18.83], [3.307, 0.758, 19.284], [2.688, 5.78, 17.551], [4.252, 4.973, 12.317], [2.628, 4.313, 16.524], [8.798, 3.542, 18.353], [9.098, 4.887, 17.201], [1.449, 10.182, 14.862], [4.196, 3.979, 15.893], [9.453, 4.384, 15.505], [0.502, 4.334, 12.787], [6.195, 2.182, 17.24], [0.385, 3.722, 14.449], [5.205, 7.028, 16.626], [1.813, 2.621, 14.81], [0.062, 9.837, 16.241], [9.648, 8.466, 15.837], [3.546, 6.147, 20.854], [3.784, 9.065, 13.321], [5.848, 1.678, 15.601], [5.789, 5.12, 13.135]]}, "structure_after_r2SCAN": {"cell_angstrom": [10.5, 10.5, 30.0], "elements": "Si Si O O O O Si Si O Si Si Si O O Si O O O O O Si Si Si O Si Si O O Si Si O Si O O O O O Si Si O O O O O O O O O O O Si O Si O O O Si O O O Si O O O O O O O O Si Si O O O O O Hf Hf Hf O O O Hf O O O O O Hf O Hf O Hf O O O O Hf O O Hf O Hf Hf Hf O O Hf Hf O Hf O O O O O Hf O O O O O Hf Hf Hf O Hf O Hf O O O O O O Hf O O O O O Hf O Hf O O O O O Mo Mo O O O O O Ge Mo O Mo O O O O O Ge O O Mo O O O Mo O", "tags": "111011101000100000101010100111110001000011100110010010100101111001100101112111111212122221212121122212221112112222121112212121122211112222221121111111111111111111111111111111", "positions_angstrom": [[1.21, 0.689, 11.713], [8.184, 0.976, 8.999], [2.098, 5.831, 9.398], [2.651, 1.291, 6.999], [2.398, 1.087, 12.742], [8.151, 9.147, 12.091], [2.942, 2.154, 13.855], [8.625, 1.405, 5.89], [7.845, 6.487, 12.205], [2.862, 2.906, 6.93], [1.826, 6.92, 8.282], [10.411, 3.842, 5.84], [4.128, 1.39, 14.697], [6.499, 3.457, 7.163], [7.624, 4.631, 7.207], [4.256, 3.054, 6.008], [7.015, 5.874, 6.383], [8.949, 10.359, 5.467], [5.758, 7.978, 11.949], [7.37, 8.236, 5.341], [9.011, -0.021, 11.745], [3.783, 0.12, 7.037], [2.816, 4.426, 9.728], [3.461, 9.398, 6.006], [7.322, 7.883, 11.54], [7.291, 8.768, 8.548], [8.755, 1.414, 7.533], [8.182, 3.935, 13.129], [8.315, 2.38, 13.6], [8.043, 3.899, 9.976], [8.199, 1.211, 12.471], [4.164, 7.94, 12.072], [2.096, 7.242, 5.136], [6.136, 8.044, 7.658], [7.091, 1.838, 5.404], [2.414, 7.336, 15.188], [9.135, 4.276, 6.753], [0.604, 6.722, 5.624], [6.324, 7.329, 6.194], [3.176, 3.6, 8.388], [0.25, 1.958, 11.45], [0.046, 10.162, 12.243], [7.685, 2.369, 9.622], [7.843, 4.937, 8.771], [9.776, 2.42, 5.258], [7.456, 7.934, 9.92], [1.601, 8.388, 8.969], [1.421, 3.504, 6.423], [3.222, 7.095, 7.459], [9.547, 4.077, 10.567], [3.409, 7.758, 5.981], [8.639, 8.682, 7.588], [7.198, 5.007, 12.432], [4.869, 7.239, 5.472], [3.535, 8.56, 10.735], [10.0, 7.893, 5.359], [8.78, 8.806, 5.94], [1.926, 0.108, 10.375], [7.026, 10.352, 8.796], [6.9, 4.35, 11.002], [0.329, 3.565, 11.42], [3.54, 6.492, 12.456], [1.712, 3.722, 10.628], [5.224, 0.85, 6.812], [3.758, 9.966, 8.498], [9.762, 2.17, 14.247], [4.16, 4.582, 10.62], [0.204, 5.249, 5.003], [0.657, 6.54, 7.241], [2.704, 9.402, 9.625], [5.748, 2.313, 6.291], [9.116, 0.257, 10.128], [3.213, 3.91, 19.626], [5.872, 2.234, 21.468], [7.562, 2.236, 25.215], [0.666, 3.903, 19.713], [7.038, 5.868, 19.769], [4.59, 3.968, 21.051], [4.409, 7.582, 21.139], [10.209, 5.482, 18.042], [8.307, 7.566, 19.603], [2.312, 5.74, 25.209], [9.803, 7.495, 21.037], [10.004, 2.239, 25.158], [1.173, 9.291, 17.72], [7.564, 5.734, 25.21], [2.305, 9.24, 25.213], [9.957, 7.491, 23.201], [8.708, 7.488, 24.788], [0.868, 7.462, 19.724], [6.121, 9.236, 23.688], [3.349, 2.221, 21.392], [8.709, 0.485, 24.79], [0.567, 5.711, 21.556], [7.235, 3.982, 23.398], [3.467, 3.506, 13.121], [8.617, 9.259, 21.378], [3.456, 0.487, 24.788], [4.708, 0.486, 23.203], [7.237, 0.483, 23.402], [1.968, 2.225, 19.854], [4.708, 7.485, 23.201], [3.456, 7.488, 24.785], [3.458, 3.988, 24.79], [9.697, 0.518, 21.055], [5.868, 9.189, 21.523], [7.032, 2.299, 14.622], [0.872, 5.74, 23.682], [7.192, 9.291, 19.903], [3.951, 9.278, 16.393], [6.122, 5.734, 23.687], [7.236, 7.487, 23.4], [4.708, 3.986, 23.205], [9.959, 0.487, 23.202], [0.584, 9.27, 21.482], [10.004, 5.74, 25.155], [1.798, 5.59, 19.727], [6.282, -0.125, 15.535], [5.818, 0.46, 19.641], [1.986, 7.491, 23.394], [1.987, 0.49, 23.396], [3.261, 9.226, 21.308], [6.121, 2.233, 23.688], [7.052, 2.093, 19.638], [0.869, 9.24, 23.683], [0.611, 2.204, 21.583], [4.423, 0.499, 21.087], [10.0, 9.24, 25.157], [0.872, 2.239, 23.685], [2.31, 2.24, 25.214], [1.289, 4.806, 15.463], [9.598, 0.576, 16.707], [8.543, 2.357, 21.044], [6.127, 3.998, 19.627], [4.746, 9.236, 25.156], [8.709, 3.984, 24.785], [4.752, 2.236, 25.162], [4.754, 5.74, 25.161], [7.557, 9.236, 25.221], [1.986, 3.989, 23.398], [5.844, 5.79, 21.521], [9.828, 3.914, 21.173], [9.958, 3.985, 23.2], [1.801, 9.393, 19.747], [1.917, 2.714, 17.662], [6.415, 9.007, 17.828], [0.589, 0.578, 19.629], [7.472, 5.603, 17.702], [8.314, 0.41, 19.482], [4.87, 8.168, 17.758], [2.901, 8.909, 14.968], [5.715, 7.424, 19.537], [8.6, 5.499, 20.938], [3.461, 8.121, 18.984], [3.1, 0.524, 19.492], [2.505, 5.542, 17.776], [4.208, 4.865, 12.35], [2.476, 4.104, 16.709], [8.572, 3.215, 18.44], [8.91, 4.61, 17.366], [1.409, 9.916, 14.943], [4.05, 3.804, 16.094], [9.329, 4.209, 15.647], [0.44, 4.226, 12.89], [6.061, 1.925, 17.314], [0.298, 3.601, 14.56], [5.037, 6.742, 16.892], [1.75, 2.49, 14.887], [0.048, 9.713, 16.389], [9.517, 8.418, 16.036], [3.297, 5.933, 21.039], [3.763, 8.93, 13.345], [5.785, 1.462, 15.662], [5.747, 5.066, 13.145]]}, "run_times": ["melt and quench of 2 cells with the learned potential PET-MAD, 64 runs (174 atoms): 3,781 to 7,024 s each on 4 vCPUs (AMD EPYC, Intel Xeon).", "r²SCAN relaxation, 128 runs (174 atoms): 132 to 1,080 s each on 16 vCPUs (AMD EPYC, Intel Xeon).", "HSE06 single point, 3 runs (174 atoms): 662 to 1,084 s each on 16 vCPUs (AMD EPYC, Intel Xeon)."]}